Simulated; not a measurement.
{"what": "One Ar atom of 25 eV hits bare W(110), along the normal, as an ion from a plasma would", "aimed_at": "a point 0.1 Å from the highest W atom", "series": "Other records change one of the energy, the projectile, the angle, the aim and the surface.", "method": "Born–Oppenheimer dynamics on r²SCAN forces from plane-wave PAW DFT in VASP, at a cutoff of 400 eV, with the PAW files W_sv_GW and Ar_GW, the Γ point, Gaussian smearing of 0.2 eV and no dipole correction. Our script moved the atoms by velocity Verlet, with a varying time step. The slab was relaxed in r²SCAN, to forces of 0.03 eV/Å, and starts at rest, with no thermal or zero-point motion. The Ar arrives as a neutral atom with 25 eV far from the surface, and stands for an ion that has been neutralised on its way in. The atoms at the slab's back are on weak springs, with friction and a mass of at least 16 daltons, so that they take up the shock as a deep solid would. Atoms over 5.4 Å to the side of the first contact have a weaker friction, which takes up what would have spread sideways, unless the projectile has touched them or they're off their sites. Spin-polarised states are tried as atoms come loose, but only for H and for those with two or more unpaired electrons when free, and not always for fast ones, which can be taken out from 1 Å beyond a bond's length. If a trial's state is lower, and the atom or group that gains the moment is loose, that gets the difference back as motion, having been pulled back by too high a state. Otherwise the difference is lost. Whatever comes clear of the slab is taken out of the cell, and its energy is corrected for the rest of its way by calculating it and the slab apart. The run ends 60 fs after the last atom had 1 eV or was on its way out, or at a limit of time or steps. It goes on for up to 510 fs after the hardest collision while a halogen, or a projectile heavier than He, is driven in and most of the energy is potential, since it may then rebound. If a bond has changed, an atom other than H is over 2 Å from its place, or the slab has gained or lost an atom, it's then relaxed with its back held, which is a sudden quench.", "surface": "The slab was cut from the bulk crystal, with 5 atomic layers. The lowest 2 are held at the bulk's places. For this impact it was repeated sideways, to 2.17 times the area. The cell is W₁₃₀, over 184 Å², and 8.9 Å thick. Here only 26 atoms count as its back, and the rest are free.", "known_errors": "This is one trajectory, and no yield or mean. The first collision changes smoothly with the aim and the energy, but what leaves and what damage stays can change wholly with a shift of a few tenths of an Å, as a real surface's vibrations would bring. The surface is undamaged, where one under a plasma is soon disordered. The electrons stay in their ground state, so an ion's neutralisation energy and any heating of the electrons are left out. The usual cells' sizes and frictions were tested with the learned potential NEP89 and a ZBL repulsion, on 780 impacts of Ar at 25 to 75 eV on 13 surfaces, against cells of about 800 to 1,500 atoms, which for the amorphous ones were wider but no deeper. The projectile's fate was the same in 97%, and the energy that it kept differed by a mean 0.4% of the impact's. Where either cell lost an atom off its top, both lost as many in about 70%. The counts of broken bonds differed by 28% of their mean. In r²SCAN this method passed our check against measured scattering and trapping of noble gases on Pt and W, which doesn't test damage or sputtering. For Xe of 4 to 14 eV on Pt(111), the 89 of 96 trajectories that left at the measured angles lost a mean 47% of their energy, against 53% measured at 800 K (Rettner, Barker and Bethune, Phys. Rev. Lett. 67, 2183 (1991), read off a later replot). Their mean error was 11% of the loss, and 34% of its larger changes, of which 94% had the right sign. That met the mark that we had set beforehand. Of He atoms of 8, 15 and 25 eV on W(100), in a narrower cell of 64 atoms with the c(2×2) reconstruction, 0 of 32, 4 of 32, 9 of 32 weren't reflected, which a thin slab and a short run overstate, against 1%, 6%, 20% measured (van Gorkum and Kornelsen, Radiat. Eff. 52, 25 (1980)). That met the mark that we had set beforehand.", "depths": "Depths count down from the host's top, which is the highest atom of its own elements in the slab at rest, outside any loose molecule, and are negative above that. Bonds are judged by distance.", "first_atoms_near_the_line_of_flight_in_r²SCAN": [{"atom": "W", "depth_Å": 0.0, "off_the_line_by_Å": 0.1, "bonded_to": "10 W", "its_shortest_bond_Å": 2.67, "Bader_charge_e": -0.06}, {"atom": "W", "depth_Å": 2.15, "off_the_line_by_Å": 1.48, "bonded_to": "14 W", "its_shortest_bond_Å": 2.67, "Bader_charge_e": 0.05}, {"atom": "W", "depth_Å": 2.15, "off_the_line_by_Å": 1.68, "bonded_to": "14 W", "its_shortest_bond_Å": 2.67, "Bader_charge_e": 0.05}, {"atom": "W", "depth_Å": 4.4, "off_the_line_by_Å": 0.1, "bonded_to": "14 W", "its_shortest_bond_Å": 2.74, "Bader_charge_e": 0.01}], "outcome_in_r²SCAN": "The Ar is reflected, and keeps 12.67 eV (50.7% of its energy). Nothing else leaves within 320 fs. No bond is left broken or new.", "the_trajectory_in_r²SCAN": {"fs": 320, "steps": 90, "the_projectile's_greatest_depth_Å": -1.45, "its_closest_approaches_Å": {"W": 1.51}, "what_came_clear": [{"what": "Ar", "through": "the top", "clear_after_fs": 66, "kinetic_energy_far_away_eV": 12.67, "degrees_from_the_normal": 8, "turned_by_degrees": 172, "cost_of_the_rest_of_its_way_when_taken_out_eV": 0.03}], "greatest_kinetic_energy_of_one_of_the_slab's_atoms_eV": {"W": {"in_the_trajectory": 11.2, "from_a_head-on_collision_of_two_free_atoms": 14.66}}, "where_the_energy_is_at_the_end_eV": {"the_motion_of_all_that_left": 12.67, "the_motion_of_all_that_stayed": 4.87, "potential_energy": 5.38, "taken_up_by_friction": 2.29, "lost_by_the_total's_error": -0.21}, "some_steps": {"columns": ["fs", "the projectile's depth, Å", "its kinetic energy, eV", "its nearest atom, Å", "the slab's kinetic energy, eV", "the potential energy, eV"], "rows": [[1.2, -4.27, 25.02, "W 4.27", 0.0, -0.03], [7.1, -3.62, 24.99, "W 3.62", 0.0, -0.03], [13.0, -2.97, 24.87, "W 2.97", 0.0, 0.09], [19.0, -2.32, 24.0, "W 2.32", 0.0, 0.95], [25.3, -1.68, 14.0, "W 1.70", 0.22, 10.66], [29.6, -1.45, 0.56, "W 1.51", 3.19, 21.42], [39.4, -1.9, 11.06, "W 2.26", 11.31, 2.73], [48.0, -2.55, 12.4, "W 3.19", 9.19, 3.54], [56.4, -3.19, 12.66, "W 4.07", 6.41, 6.07], [64.7, -3.83, 12.7, "W 4.59", 5.26, 7.19], [109.7, null, null, null, 3.75, 8.77], [319.7, null, null, null, 4.87, 5.38]]}}, "the_hardest_collision": {"about": "The step with the greatest force on the projectile, before anything had left. Its potential energy counts from the slab at rest and the projectile far away, and is a single point in each method on r²SCAN's structures. ", "fs": 29.6, "depth_Å": -1.45, "nearest_atom": "W", "distance_Å": 1.51, "r²SCAN_force_eV_per_Å": 79.4, "the_projectile's_kinetic_energy_eV": 0.56, "potential_energy_eV": {"r²SCAN": 21.42, "r²SCAN+rVV10": 21.21, "PBEsol": 20.51, "RPBE": 22.09}, "the_methods'_spread": "1.58 eV, which is 6% of the impact's energy"}, "starting_structure": {"about": "36 atoms at and beneath the first contact, relaxed in r²SCAN. All places are in Cartesian Å, with x and y from the aim, and z from the host's top. The line of flight crosses x = y = 0 at z = 0.00.", "cell": [[8.579, -10.784, 0.0], [13.821, 4.044, 0.0], [0.0, 0.0, 22.9]], "atoms": ["W -0.09 -0.03 0.00", "W 2.29 -1.38 0.00", "W 0.38 2.66 0.00", "W -0.57 -2.73 0.00", "W -2.48 1.31 0.00", "W 2.77 1.31 0.00", "W -2.95 -1.38 0.00", "W 1.81 -4.08 0.00", "W -2.00 4.01 0.00", "W 5.15 -0.03 0.00", "W 3.24 4.01 0.00", "W -3.43 -4.08 0.00", "W -5.34 -0.03 0.00", "W 4.67 -2.73 0.00", "W 0.86 5.36 0.00", "W 1.34 0.64 -2.15", "W -1.52 -0.71 -2.15", "W 0.86 -2.06 -2.15", "W -1.05 1.99 -2.15", "W 3.72 -0.71 -2.15", "W 1.81 3.34 -2.15", "W -2.00 -3.40 -2.15", "W -3.91 0.64 -2.15", "W 4.20 1.99 -2.15", "W 3.24 -3.40 -2.15", "W -0.57 4.68 -2.15", "W 0.38 -4.75 -2.15", "W -3.43 3.34 -2.15", "W -4.38 -2.06 -2.15", "W -0.09 -0.03 -4.40", "W 2.29 -1.38 -4.40", "W 0.38 2.66 -4.40", "W -0.57 -2.73 -4.40", "W -2.48 1.31 -4.40", "W 2.77 1.31 -4.40", "W -2.95 -1.38 -4.40"]}, "run_times": ["r²SCAN relaxation in VASP, 2 runs (130 atoms): 6,508 to 8,967 s each on 32 vCPUs (AMD EPYC).", "single points of a free atom or molecule in VASP, in several spin states (r²SCAN) (1 atoms): 32 s on 16 vCPUs (AMD EPYC).", "a leg of a r²SCAN trajectory in VASP, 2 runs (131 atoms): 5,082 to 12,407 s each on 32 vCPUs (AMD EPYC, Intel Xeon).", "single points in VASP (r²SCAN, r²SCAN+rVV10, PBEsol, RPBE), 2 runs (130 to 131 atoms): 1,585 to 3,647 s each on 32 vCPUs (AMD EPYC, Intel Xeon).", "single points of a free atom or molecule in VASP, in several spin states (r²SCAN, r²SCAN+rVV10, PBEsol, RPBE) (1 atoms): 54 s on 16 vCPUs (AMD EPYC).", "r²SCAN single point in VASP, with Bader's charges by critic2 (130 atoms): 938 s on 32 vCPUs (AMD EPYC)."]}